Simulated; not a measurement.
{"title": "HF breaking the last Ge–Ge back bond of (*Ge)GeF₃, with H₂O as the proton's relay, on Ge(100)-(2×1), with one H on each dimer atom (after 2 HF)", "sort": "cleavage of the last back bond", "process": "chemical etching, by neutral molecules or atoms in a vacuum, with no ions, light or solvent", "equation": "(*Ge)GeF₃ + HF(g) + H₂O(g) → *GeH + GeF₄(g) + H₂O(g)", "notation": "A star marks an atom that is bound to the rest of the solid, a dot a dangling bond, and (g) one molecule or atom in the gas.", "surface": "Ge(100)-(2×1), with one H on each dimer atom. On the reacting Ge atom, F took the place of H. The surface had already been through (*Ge)₂(*GeH)GeF + HF(g) → (*Ge)₂GeF₂ + *GeH₂. Then came (*Ge)₂GeF₂ + HF(g) → (*Ge)GeF₃ + *GeH. Each earlier step gave the lowest such product that a search found, whatever its barrier.", "molecules": ["HF, hydrogen fluoride", "H₂O, water"], "series": [{"series": "A molecule breaks one of a surface atom's bonds (the etchant: HF; the surface: Ge(100)-(2×1), with one H on each dimer atom; the site: 1; the bond: to *Ge (a back bond); the atom's end groups: F₃; the atom's bonds to the solid: 1; the earlier steps: 2 × HF)", "what_changes": "the proton's relay", "here": "H₂O"}, {"series": "A molecule breaks one of a surface atom's bonds (the etchant: HF; the proton's relay: H₂O; the atom's end groups: F₃; the atom's bonds to the solid: 1; the earlier steps: 2 × HF; the kind of bond: one to the solid)", "what_changes": "the surface and its site", "here": "Ge(100)-(2×1), with one H on each dimer atom; site 1; (*Ge)GeF₃; bond to *Ge (a back bond)"}, {"series": "A molecule breaks one of a surface atom's bonds (the etchant: HF; the proton's relay: H₂O; the surface: Ge(100)-(2×1), with one H on each dimer atom; the site: 1; the atom's end groups at first: F; the kind of bond: one to the solid; the earlier steps' gas: HF)", "what_changes": "the number of earlier steps on that atom, and where an atom has unlike bonds the one that breaks", "here": "2, (*Ge)GeF₃, bond to *Ge (a back bond)"}], "method": {"slab": "The slab was cut from the bulk crystal, with 7 atomic layers and an H-capped back. The lowest 2 layers and their H are held. For this record DFT relaxed all but the 32 held atoms of the slab's 84 (Ge₅₆H₂₅F₃), in a periodic cell of 11.31 by 11.31 Å at 90° (1.28 nm²) that is 27.5 Å high. The cell's sides and the held atoms' places were set beforehand, with our DFT code, another plane-wave PAW code.", "dft": "Plane-wave PAW DFT in VASP 6.6.1, with a cutoff of 500 eV, a 2×2 mesh of k-points shifted from Γ by 0.5 and 0.5 of a step, Gaussian smearing of 0.01 eV and a dipole correction. Each gas is one molecule in a box, at the same cutoff. The PAW datasets are VASP's F_GW_new, Ge_GW, Ge_d, H_GW and O_GW_new, whose projectors are applied in real space on slabs. Of an element's two, the one with the d shell as valence is for its atoms in the bonds that the search named, those that leave, those bound to N, O or F before the step, and a gas's. Structures were converged on r²SCAN+rVV10's own forces, to 0.045 eV/Å unless a doubt says otherwise, by our optimiser, in which a learned potential only chooses the next point. Each energy is then a single point from a fresh start, with its total moment held at a whole number. Where a closed shell on a slab had orbitals that polarise easily, or a narrow gap, a start with opposed moments was tried too, and a triplet if that won, if the gap was narrow or, in r²SCAN+rVV10, if one atom had filled and empty levels close together. A molecule with a small gap was tried at other total moments. Other methods began from r²SCAN+rVV10's moments, and on a slab kept an open shell's total. The lowest state is given, and that search can miss a lower one. The values in HSE06-D3(BJ), rev-vdW-DF2 and RPBE are such single points on r²SCAN+rVV10's structures, and not those methods' own minima or saddles. RPBE has no dispersion term, so can put a state that dispersion binds, as it does a large adsorbed molecule, far too high. Short launches in RPBE start each run, seed its spins, and print the charges of r²SCAN+rVV10's orbitals, which they then hold still. Their energies and forces, of which VASP can warn, aren't used. HSE06's exact exchange is on VASP's coarser grid (PRECFOCK = Fast), which by an estimate puts about 1% of such cases off by 0.02 to 0.05 eV, or over 10% of a small value.", "search": "Paths were searched with the potential PET-MAD (PET-MAD-S 1.6, learned from r²SCAN without spin), with D3(BJ) added. From 1 choice of reacting atoms it relaxed 152 poses with the bonds half made, tried to climb from 4 of them to saddles, and drove the bonds from 16 other starts, and found 7 paths, repeats included. 5 of the lowest paths were then tried in DFT. The record gives one that runs downhill from the gas if there is one, and otherwise the lowest, preferring those without side reactions. Each saddle has a negative curvature in DFT, and was followed down on both sides. A lower path, or another reaction altogether, may exist. Any barrier between the gas and the path's start wasn't searched for in DFT. Beside those counts, a second search from 22 new starts, with another learned potential, offered DFT two further paths. The path that is given came from it. The lowest product was also sought by a second search, from new starts.", "clusters": "A value “on a cluster” is the slab's in HSE06-D3(BJ), plus the named method's less HSE06-D3(BJ)'s on H16F4Ge6O, which is cut from each structure around the reacting atoms, with H on its 11 cut bonds. A gas is its own cluster. Those runs are PySCF's, all-electron and scalar-relativistic (X2C), with density fitting and no counterpoise correction. The functionals are in x2c-TZVPPall with added diffuse functions, and the VV10 and rVV10 terms are evaluated on densities that were converged without them. Whatever the cluster leaves out, such as most of a molecule's binding by dispersion, stays the hybrid's. As a test of the cut, the change from r²SCAN+rVV10 to HSE06-D3(BJ) in the barrier differs by 0.04 eV between cluster and slab, or 2% of that value. In six steps of deposition, ωB97M-V's values on a cluster lay a mean 0.07 eV (6%) from its values on the whole slab in our DFT code, mostly binding more, and 0.19 eV (25%) for one adsorption.", "zero_point_terms": "They are harmonic, from the vibrations of 14 atoms at and around the reacting bonds, with all the others held. DFT's are from central differences of 0.03 Å, which soften the turning of an X–H, so that a free H₂'s or HF's reads up to about 200i cm⁻¹. "}, "known_errors": ["Where 17 saddles from the same search were set against experiments, mostly for small molecules on silicon and metals, r²SCAN+rVV10's energy from the gas was off by 0.38 eV on average (70% of their mean size), and too low in 16. Against seven measured activation energies of eliminations from silanes, halodisilanes and germanes in the gas, r²SCAN+rVV10 with zero-point terms was off by 0.18 eV on average (8%), and missed our mark on the changes between like reactions (0.28 eV off, or about 100% of their mean size). On those molecules ωB97M-V (7%) and CCSD(T) (5%) met our marks. The highest step of one atom's removal didn't predict the measured activation energies of eight whole etches of Si and SiO₂, and missed our mark. Three of those, all by halogens or their atoms, had a stage for which no path to a stable product was found, and the other five were off by 0.8 eV on average (about 80%). These checks, and any counts of repeated searches, are from calculations in our DFT code, another code. The quickest 26 of 28 steps that were searched afresh in both codes had the same sort of outcome, though in one a search found only a part of the path. Their r²SCAN+rVV10 barriers and other energies differed by a mean 0.018 eV (under 2%), and by at most 0.05 eV but for two reaction energies (0.13 and 0.28 eV), whose searches probably found different products. The other 2 weren't compared.", "In a random 44 steps with a whole barrier, a harder search from another seed moved that by a mean 0.04 eV (3%), and lowered no highest saddle by over 0.05 eV, but in two it found only a barrier 0.3 or 0.5 eV (5 or 48%) higher. Of eight with a partial or stray path, it lowered one by 1.05 eV (75% of those barriers' mean). Of 11 with no barrier, it gave a saddle in one. ", "Energies are electronic ones, extrapolated to no smearing, with no zero-point, thermal or entropy terms and no spin–orbit coupling. They hold for this slab and coverage, and the slab's size wasn't varied for this case.", "A surface that earlier steps prepared may not be in its lowest form. ", "The earlier steps leave the group in a pit, where its neighbours' new atoms can press on it, and its leaving relieves that strain. "], "reacting_bonds": {"mechanism_searched": "The reacting Ge atom gains F, and the Ge atom from which it parts gains H. The proton goes by way of H₂O, which takes it and gives up one of its own.", "site_and_mechanism": "by a relay", "bonds_to_form": ["Ge49–F85", "O87–H86", "Ge41–H88"], "bonds_to_break": ["F85–H86", "O87–H88", "Ge49–Ge41"]}, "outcome": "One saddle was found on the path.", "values": [{"quantity": "barrier", "definition": "The energy of the saddle less that of the adsorbed complex. The path itself starts 0.08 eV above the latter, and no barrier between those two was calculated.", "eV": {"r²SCAN+rVV10": 2.09, "HSE06-D3(BJ)": 2.42, "rev-vdW-DF2": 2.14, "RPBE": 2.56, "ωB97M-V on a cluster": 2.56}}, {"quantity": "saddle's energy from the gas", "definition": "The energy of the saddle less that of the reactants apart. It's negative where the saddle lies below the gas's level.", "eV": {"r²SCAN+rVV10": 1.02, "HSE06-D3(BJ)": 1.47, "rev-vdW-DF2": 1.15, "RPBE": 2.16, "ωB97M-V on a cluster": 1.66}}, {"quantity": "reverse barrier", "definition": "The energy of the saddle less that of the path's end.", "eV": {"r²SCAN+rVV10": 1.05, "HSE06-D3(BJ)": 1.16, "rev-vdW-DF2": 0.95, "RPBE": 1.21, "ωB97M-V on a cluster": 1.39}}, {"quantity": "adsorption energy", "definition": "The energy of the adsorbed complex less that of the reactants apart. It's negative where the gas binds, before it reacts. Only places near the reacting sites were searched.", "eV": {"r²SCAN+rVV10": -1.07, "HSE06-D3(BJ)": -0.95, "rev-vdW-DF2": -0.99, "RPBE": -0.4, "ωB97M-V on a cluster": -0.9}}, {"quantity": "reaction energy", "definition": "The energy of the products apart less that of the reactants apart. It's negative where the step releases energy. The surface after was relaxed from this path's end, and may not be in its lowest form.", "eV": {"r²SCAN+rVV10": 0.47, "HSE06-D3(BJ)": 0.54, "rev-vdW-DF2": 0.58, "RPBE": -0.04, "ωB97M-V on a cluster": 0.44}}, {"quantity": "reaction energy before anything leaves", "definition": "The energy of the path's end less that of the reactants apart.", "eV": {"r²SCAN+rVV10": -0.03, "HSE06-D3(BJ)": 0.31, "rev-vdW-DF2": 0.2, "RPBE": 0.96, "ωB97M-V on a cluster": 0.27}}, {"quantity": "desorption energy of what leaves", "definition": "The energy of the products apart less that of the path's end. It includes the surface's relaxation afterwards, and no barrier to it was searched for.", "eV": {"r²SCAN+rVV10": 0.5, "HSE06-D3(BJ)": 0.22, "rev-vdW-DF2": 0.37, "RPBE": -1.0, "ωB97M-V on a cluster": 0.18}}], "notes": ["A separate search over sites and conformers found no product of this equation alone that lies more than 0.05 eV below this path's."], "states": {"about": "All of these are r²SCAN+rVV10's, unless a key names another method. An atom's number is its place in the cell, and a bonded neighbour is any atom within about 1.3 times the sum of the covalent radii, which at a saddle can be a mere contact. Energies count from the surface before the step, with any arriving gas far away. An imaginary wavenumber is from DFT's curvature along a direction that the optimiser's model gave, so its size is roughly a lower limit. Stiff vibrations are the harmonic ones above 1300 cm⁻¹, of the atoms around the reacting bonds alone. A slab's gap and edges are those of the whole thin slab at its k-points, surface states and underside included, so they aren't the material's own. Those points omit Γ, so they can overstate even the slab's gap, and serve only to compare states. Where a molecule has no bound empty level, its LUMO is a state of its box. The dipole is the whole cell's, and is positive where its positive end is on top. Bader's charges are left out where their basins were doubtful, and on a slab with covalent bonds between like atoms, where their signs can mislead. Hirshfeld's are on another scale, and are usually several times smaller. ", "in_order": [{"state": "the surface before the step", "is": "a minimum", "lengths_Å": {"Ge49–Ge41": 2.44}, "stiff_vibrations_per_cm": [2106], "bonded_neighbours_Å": {"Ge41": "Ge49 2.44, Ge56 2.45, Ge33 2.47, Ge36 2.47", "Ge49": "F81 1.73, F80 1.75, F83 1.75, Ge41 2.44"}, "hirshfeld_charges_e": {"Ge41": 0.02, "Ge49": 0.47}, "gap_eV": {"r²SCAN+rVV10": 1.48, "HSE06-D3(BJ)": 1.85}, "band_edges_from_the_vacuum_eV": {"r²SCAN+rVV10": {"highest_filled": -5.47, "lowest_empty": -3.99}, "HSE06-D3(BJ)": {"highest_filled": -5.67, "lowest_empty": -3.82}}, "dipole_e_Å": -0.4}, {"state": "the first arriving gas", "is": "a molecule of HF", "lengths_Å": {"F85–H86": 0.92}, "stiff_vibrations_per_cm": [4055], "bonded_neighbours_Å": {"F85": "H86 0.92", "H86": "F85 0.92"}, "hirshfeld_charges_e": {"F85": -0.22, "H86": 0.22}, "homo_lumo_gap_eV": {"r²SCAN+rVV10": 9.72, "HSE06-D3(BJ)": 10.73}}, {"state": "the second arriving gas", "is": "a molecule of H₂O", "lengths_Å": {"O87–H88": 0.96}, "stiff_vibrations_per_cm": [1629, 3778, 3882], "bonded_neighbours_Å": {"O87": "H88 0.96, H89 0.96", "H88": "O87 0.96"}, "hirshfeld_charges_e": {"O87": -0.31, "H88": 0.15}, "homo_lumo_gap_eV": {"r²SCAN+rVV10": 7.19, "HSE06-D3(BJ)": 7.95}}, {"state": "the adsorbed complex", "is": "a minimum off the path, the lowest that was found with the gas whole, which may lie at another site", "energy_eV": -1.07, "lengths_Å": {"O87–H86": 1.52, "F85–H86": 0.98, "O87–H88": 0.96, "H89–F80": 1.71, "F85–Ge45": 3.19}, "stiff_vibrations_per_cm": [1635, 2110, 2960, 3537, 3820], "bonded_neighbours_Å": {"Ge45": "Ge52 2.44, Ge53 2.45, Ge37 2.46, Ge40 2.46", "F80": "Ge49 1.79", "F85": "H86 0.98", "H86": "F85 0.98", "O87": "H88 0.96, H89 0.98", "H88": "O87 0.96", "H89": "O87 0.98"}, "hirshfeld_charges_e": {"Ge45": 0.02, "F80": -0.21, "F85": -0.21, "H86": 0.12, "O87": -0.21, "H88": 0.18, "H89": 0.13}, "gap_eV": {"r²SCAN+rVV10": 1.47, "HSE06-D3(BJ)": 1.84}, "dipole_e_Å": -0.09}, {"state": "the path's start", "is": "a minimum", "energy_eV": -0.99, "lengths_Å": {"Ge49–F85": 2.91, "O87–H86": 1.5, "Ge41–H88": 5.41, "F85–H86": 0.98, "O87–H88": 0.96, "Ge49–Ge41": 2.47}}, {"state": "the saddle", "is": "a saddle", "energy_eV": 1.02, "lengths_Å": {"Ge49–F85": 1.83, "O87–H86": 1.0, "Ge41–H88": 1.87, "F85–H86": 1.61, "O87–H88": 1.32, "Ge49–Ge41": 3.03}, "angles_deg": {"H86–F85–Ge49": 101, "Ge41–Ge49–F85": 104, "F85–H86–O87": 144, "H88–O87–H86": 95, "O87–H88–Ge41": 154, "Ge49–Ge41–H88": 48}, "imaginary_wavenumber_per_cm": 1050, "stiff_vibrations_per_cm": [1612, 2043, 3228, 3666], "bonded_neighbours_Å": {"Ge41": "H88 1.87, Ge56 2.45, Ge36 2.48, Ge33 2.51, Ge49 3.03", "Ge49": "F83 1.74, F81 1.76, F80 1.78, F85 1.83, H84 1.75, Ge41 3.03", "F85": "Ge49 1.83", "H86": "O87 1.00", "O87": "H89 0.97, H86 1.00", "H88": "Ge41 1.87"}, "hirshfeld_charges_e": {"Ge41": 0.01, "Ge49": 0.51, "F85": -0.21, "H86": 0.13, "O87": -0.14, "H88": 0.04}, "gap_eV": {"r²SCAN+rVV10": 1.24, "HSE06-D3(BJ)": 1.63}, "dipole_e_Å": -0.16, "other_bonds_since_the_reactants": "Ge49–H84 formed"}, {"state": "the path's end", "is": "a minimum", "energy_eV": -0.03, "lengths_Å": {"Ge49–F85": 1.77, "O87–H86": 0.97, "Ge41–H88": 1.58, "F85–H86": 1.92, "O87–H88": 3.05, "Ge49–Ge41": 3.45}, "stiff_vibrations_per_cm": [1643, 1790, 2103, 3700, 3799], "bonded_neighbours_Å": {"Ge41": "H88 1.58, Ge56 2.43, Ge36 2.45, Ge33 2.48", "Ge49": "F83 1.73, F81 1.73, F85 1.77, F80 1.77, H84 1.77", "F85": "Ge49 1.77", "H86": "O87 0.97", "O87": "H89 0.96, H86 0.97", "H88": "Ge41 1.58"}, "hirshfeld_charges_e": {"Ge41": 0.08, "Ge49": 0.59, "F85": -0.2, "H86": 0.11, "O87": -0.28, "H88": -0.08}, "gap_eV": {"r²SCAN+rVV10": 1.3, "HSE06-D3(BJ)": 1.72}, "dipole_e_Å": -0.44, "other_bonds_since_the_reactants": "Ge49–H84 formed"}, {"state": "the surface after the step", "is": "a minimum", "lengths_Å": {"Ge41–H88": 1.54}, "stiff_vibrations_per_cm": [2058, 2084], "bonded_neighbours_Å": {"Ge41": "H88 1.54, Ge56 2.43, Ge36 2.44, Ge33 2.46", "H88": "Ge41 1.54"}, "hirshfeld_charges_e": {"Ge41": 0.05, "H88": -0.06}, "gap_eV": {"r²SCAN+rVV10": 1.51, "HSE06-D3(BJ)": 1.88}, "band_edges_from_the_vacuum_eV": {"r²SCAN+rVV10": {"highest_filled": -4.94, "lowest_empty": -3.44}, "HSE06-D3(BJ)": {"highest_filled": -5.14, "lowest_empty": -3.26}}, "dipole_e_Å": -0.02}, {"state": "the first leaving gas", "is": "a molecule of GeF₄", "lengths_Å": {"Ge49–F85": 1.69}, "bonded_neighbours_Å": {"Ge49": "F80 1.69, F85 1.69, F81 1.69, F83 1.69", "F85": "Ge49 1.69"}, "hirshfeld_charges_e": {"Ge49": 0.79, "F85": -0.2}, "homo_lumo_gap_eV": {"r²SCAN+rVV10": 8.15, "HSE06-D3(BJ)": 9.75}}, {"state": "the second leaving gas", "is": "a molecule of H₂O", "lengths_Å": {"O87–H86": 0.96}, "stiff_vibrations_per_cm": [1634, 3779, 3883], "bonded_neighbours_Å": {"H86": "O87 0.96", "O87": "H86 0.96, H89 0.96"}, "hirshfeld_charges_e": {"H86": 0.15, "O87": -0.31}, "homo_lumo_gap_eV": {"r²SCAN+rVV10": 7.2, "HSE06-D3(BJ)": 7.96}}]}, "structures": {"about": "Positions in Å of the reacting groups and the atoms that hold them, with the vacuum along +z. The minima and saddles are r²SCAN+rVV10's. The slab is periodic in its plane, so two bonded atoms may be printed a cell apart.", "the path's start": "Ge33 2.77 5.67 12.71; Ge36 5.74 2.89 12.59; Ge41 4.14 4.08 14.05; Ge49 4.80 5.53 15.94; Ge56 3.25 2.17 15.30; F80 4.50 7.23 15.56; F81 3.46 5.37 17.10; F83 6.08 5.70 17.10; H84 6.47 5.94 14.68; F85 5.48 2.97 17.13; H86 5.03 3.21 17.97; O87 4.22 3.77 19.10; H88 3.50 3.18 19.35; H89 3.80 4.49 18.60", "the saddle": "Ge33 2.82 5.63 12.79; Ge36 5.68 2.89 12.61; Ge41 4.27 4.15 14.21; Ge49 5.32 6.27 16.10; Ge56 3.24 2.18 15.24; F80 4.08 6.99 15.04; F81 4.20 5.78 17.36; F83 5.83 7.85 16.64; H84 6.36 6.16 14.69; F85 6.76 5.48 16.92; H86 6.15 4.02 17.23; O87 5.42 3.39 17.00; H88 5.07 4.02 15.90; H89 4.68 3.66 17.58", "the path's end": "Ge33 2.80 5.67 12.73; Ge36 5.71 2.84 12.55; Ge41 4.18 4.06 14.01; Ge49 5.43 6.30 16.32; Ge56 3.30 2.22 15.33; F80 4.20 6.98 15.24; F81 4.29 5.58 17.41; F83 5.90 7.82 17.00; H84 6.40 6.29 14.84; F85 6.81 5.35 16.87; H86 6.21 3.58 17.34; O87 5.55 2.88 17.42; H88 5.14 4.76 15.06; H89 4.81 3.32 17.84"}, "run_times": ["search for the lowest product with the learned potential PET-MAD and D3(BJ), 4 runs (82 to 89 atoms): 95 to 267 s each on 16 vCPUs (AMD EPYC, Intel Xeon).", "relaxations with the learned potential PET-MAD and D3(BJ) (84 atoms): 164 s on 8 vCPUs (AMD EPYC).", "search for the step's paths with the learned potential PET-MAD and D3(BJ) (89 atoms): 5,716 s on 16 vCPUs (AMD EPYC).", "starts for a second search with the learned potential PET-MAD and D3(BJ) (89 atoms): 209 s on 8 vCPUs (AMD EPYC).", "searches for saddles and their ends with a learned potential, and not DFT (89 atoms): 89 s on one shared H100.", "single points on a second search's paths with the learned potential PET-MAD and D3(BJ) (89 atoms): 127 s on 4 vCPUs (AMD EPYC).", "first guesses at the step's saddles with the learned potential PET-MAD and D3(BJ) (86 atoms): 262 s on 16 vCPUs (AMD EPYC).", "relaxations with a learned potential, and not DFT (81 atoms): 11 s on one shared H100.", "checks of the proposed structures with the learned potential PET-MAD and D3(BJ) (86 atoms): 32 s on 8 vCPUs (AMD EPYC).", "single points of a molecule or a capped cluster in HSE06-D3(BJ), ωB97M-V, r²SCAN+rVV10, in a triple-zeta basis, in PySCF, 4 runs (22 to 27 atoms): 158 to 509 s each on 16 vCPUs (AMD EPYC).", "single points of a molecule or a capped cluster in HSE06-D3(BJ), ωB97M-V, r²SCAN+rVV10, in a triple-zeta basis, in PySCF, 5 runs (2 to 19 atoms): 10 to 171 s each on 8 vCPUs (AMD EPYC)."]}